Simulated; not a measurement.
{"formula": "Tl2HfI4Br2", "space_group": "C2/m", "property": "refractive index and optical absorption", "method": {"name": "r²SCAN+rVV10 by independent particles, moved to HSE06's gap, without excitons, local fields, phonons or spin–orbit coupling", "program": "dft", "known_error": "In our tests on 54 crystals with direct gaps over 1.2 eV, it missed the refractive index measured below the gap by 3% on average, while Abbe numbers were about a quarter too high, and absorption near the edge was often only half the measured."}, "notes": ["If p, d or f levels of Tl and I form a band edge, spin–orbit coupling mixes them, which can brighten a weak or forbidden transition, though not one that parity forbids, and can shrink the spread between polarisations.", "The onsets share the error of HSE06's gap. In our tests on 150 semiconductors to which it gave 1 to 4 eV, HSE06 missed the measured gap by 0.3 eV on average, and was up to about 1 eV too narrow in ionic ones.", "In our tests on five halides of Tl or Pb, HSE06's gap with the coupling was 0.4 to 1.0 eV narrower than the measured one.", "The remaining notes are on the crystal's structure and ground state.", "The gap of a halide in r²SCAN+rVV10 is typically 25 to 35% too narrow, by our tests.", "With spin–orbit coupling a gap in r²SCAN+rVV10 is usually too narrow, so it needn't be nearer the real one than the gap without."], "caution": "Some of these results are doubtful; see the notes after them.", "values": {"refractive_index_at_long_wavelengths": 2.29, "electronic_permittivity": 5.27, "refractive_index_at_589_nm": 2.45, "refractive_index_at_589_nm_by_polarisation": {"at 22° from a": 2.39, "along b": 2.45, "at 17° from c": 2.5}, "birefringence_at_long_wavelengths": 0.078, "birefringence_at_589_nm": 0.109, "abbe_number": 10, "onset_of_direct_absorption_at_1_per_μm_eV": 3.21, "onset_above_band_gap_eV": 0.26, "onset_of_direct_absorption_at_10_per_μm_eV": 3.42, "direct_absorption_at_589_nm_per_μm": 0, "efficiency_of_an_ideal_solar_cell_0.5_μm_thick_by_direct_absorption_percent": 3.1}, "structure": {"cell": {"a": 13.029, "b": 7.99, "c": 8.038, "beta": 128.49}, "sites": [["Tl", "4i", 0.2472, 0, 0.7599], ["Hf", "2a", 0, 0, 0], ["I", "8j", 0.0404, 0.2504, 0.2874], ["Br", "4i", 0.2471, 0, 0.1814]], "relaxed_in": "r²SCAN+rVV10", "starting_structure": "a calculated one from the Alexandria database"}, "ground_state": {"method": "r²SCAN+rVV10", "program": "dft", "energy_above_hull_meV_per_atom": 13, "magnetic_order": "none"}, "notes_on_the_results": {"notes": ["Every transition is moved up by 0.58 eV, which makes the least direct gap 2.95 eV, as in HSE06. That is also its band gap.", "The transition across r²SCAN+rVV10's least direct gap, at Γ, is forbidden or nearly so: its Kane energy 2|p|²/m is under 0.01 eV. The first transition at that point whose mean Kane energy is 1 eV or more lies 0.88 eV higher.", "Some polarisation reaches 1 per μm at 3.12 eV, and at 3.54 eV all of them do, a spread of 0.42 eV. The first polarisation lies along b and the last at 22° from a, 90° apart.", "Up to 10 eV, the mean ε₂, smoothed by 0.1 eV, has peaks of 6.6 at 4.0 eV and 8.4 at 6.1 eV.", "Sunlight (AM1.5G) offers 2.1 mA/cm² above the band gap of 2.95 eV, of which a film 500 nm thick on a mirror, with no reflection at its front, absorbs 1.3. With only the radiative loss of a perfect absorber with that gap, a film's efficiency would be 3.1%.", "Spin–orbit coupling, which is left out, narrows the least direct gap by 0.11 eV, and may move the onsets by as much."]}, "run_times": {"this_property": ["HSE06 single point with band energies (9 atoms, 3×3×3 k-mesh, bands at 7 k-points): 28 s on 16 vCPUs (Intel Xeon).", "r²SCAN+rVV10 single point with independent-particle optics (9 atoms, 60 k-points, 128 bands, k·p interpolation between the k-points): 1.8 min on 4 vCPUs (Intel Xeon).", "r²SCAN+rVV10 single point with independent-particle optics (9 atoms, 60 k-points, 1 k-point for the optics, 25 empty bands): 52 s on 4 vCPUs (Intel Xeon).", "Together these used 18 vCPU-minutes."]}}